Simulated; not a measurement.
{"formula": "La5Cu2Ag", "space_group": "I4/mcm", "property": "electric field gradients and quadrupole couplings", "method": {"name": "r²SCAN", "program": "dft", "known_error": "These runs use the DFT code's usual PAW data, as the ground state did."}, "notes": ["The gradients are for atoms at rest. Vzz is the tensor's principal value of largest size. A coupling is the size of eQVzz/h, for the isotope's tabulated quadrupole moment Q (Stone, IAEA, INDC(NDS)-0833, 2021). A site's number counts its element's sites in the structure's order.", "The gradients are those of the magnetic state, whose order, uneven filling of the orbitals or slight distortion can give a site a gradient or an asymmetry that the structure's symmetry forbids. Where it makes a site's atoms differ, the largest is given. An NQR line leaves out the hyperfine field of that order, which would split it."], "caution": "Some of these results are doubtful; see the notes after them.", "values": {"sites": {"La1": {"Vzz_1e21_V_per_m2": 7.97, "asymmetry": 0.0, "isotope": "139La", "quadrupole_coupling_size_MHz": 39.7, "highest_NQR_line_MHz": 8.5}, "La2": {"Vzz_1e21_V_per_m2": 6.58, "asymmetry": 0.54, "isotope": "139La", "quadrupole_coupling_size_MHz": 32.8, "highest_NQR_line_MHz": 6.81}, "Cu": {"Vzz_1e21_V_per_m2": 5.19, "asymmetry": 0.2, "Vzz_axis": "at right angles to c", "isotope": "63Cu", "quadrupole_coupling_size_MHz": 27.6, "highest_NQR_line_MHz": 13.9}, "Ag": {"Vzz_1e21_V_per_m2": -7.1, "asymmetry": 0.0}}}, "structure": {"cell": {"a": 7.551, "c": 16.088}, "sites": [["La", "4c", 0, 0, 0], ["La", "16l", 0.1623, 0.6623, 0.1458], ["Cu", "8h", 0.3812, 0.8812, 0], ["Ag", "4a", 0, 0, 0.25]], "relaxed_in": "r²SCAN", "starting_structure": "a calculated one from the Alexandria database"}, "ground_state": {"method": "r²SCAN", "program": "dft", "energy_above_hull_meV_per_atom": 46, "magnetic_order": "ferromagnetic", "kind_of_order_is_decided_in_this_method": false}, "notes_on_the_results": {"notes": ["By Löwdin's projections in the DFT code, Cu's d orbitals hold 9.68 electrons, and dxy + dx²−y² − (dxz + dyz)/2 − dz² is +0.01, with z along the axis of Vzz. These counts move charge from anions to cations, so they compare only between sites with like neighbours, and to about 0.03 electron. A positive imbalance makes Vzz more positive, but uneven p orbitals, which aren't counted, often outweigh it.", "At La1, La2 and Ag, a coarser mesh of k-points may change the gradient by up to a quarter, or by 0.04 × 10²¹ V/m² where it is small.", "The remaining notes are on the crystal's structure and ground state.", "The magnetic order is undecided, since the lowest states are too close to rank with confidence. DFT often gives a metal weak moments that the real one lacks, so this one's may not be real."]}, "run_times": {"this_property": ["r²SCAN single point with electric field gradients (16 atoms, 400 k-points, spin-polarised): 4.7 min on 16 vCPUs (Intel Xeon).", "r²SCAN single point with electric field gradients on a coarser k-mesh as a check (16 atoms, 200 k-points, spin-polarised): 8.2 min on 4 vCPUs (Intel Xeon).", "r²SCAN single point, 2 runs (16 atoms, 200 k-points, spin-polarised): 67 s to 1.7 min each on 16 vCPUs (Intel Xeon).", "Together these used 2.6 vCPU-hours."]}}